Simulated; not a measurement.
{"formula": "Bi2ZrO5", "space_group": "Pnma", "property": "electric field gradients and quadrupole couplings", "method": {"name": "r²SCAN", "program": "dft", "known_error": "In our tests on 74 crystals, 83 quadrupole couplings of various elements lay typically 10% from the measured ones, and within 25% four times in five, though small ones can be far off."}, "notes": ["The gradients are for atoms at rest. Vzz is the tensor's principal value of largest size. A coupling is the size of eQVzz/h, for the isotope's tabulated quadrupole moment Q (Stone, IAEA, INDC(NDS)-0833, 2021, and for Bi arXiv:2503.19488). A site's number counts its element's sites in the structure's order. The gradients are calculated with harder PAW data than usual, which can change the gradients at elements other than Bi by about a tenth.", "Spin–orbit coupling is left out, which can move the gradients at and beside Bi. In our tests it moved some heavy elements' by next to nothing, and Bi's in Bi₂Se₃ by over half.", "The remaining notes are on the crystal's structure and ground state.", "The gap in r²SCAN is typically 20 to 30% too narrow, by our tests.", "With spin–orbit coupling a gap in r²SCAN is usually too narrow, so it needn't be nearer the real one than the gap without."], "caution": "Some of these results are doubtful; see the notes after them.", "structure": {"cell": {"a": 9.943, "b": 6.845, "c": 6.28}, "sites": [["Bi", "8d", 0.1731, 0.0003, 0.0208], ["Zr", "4c", 0.4978, 0.25, 0.9387], ["O", "4c", 0.2069, 0.25, 0.6632], ["O", "4c", 0.314, 0.25, 0.1345], ["O", "4c", 0.4917, 0.25, 0.587], ["O", "8d", 0.0843, 0.0308, 0.3464]], "relaxed_in": "r²SCAN", "starting_structure": "a calculated one from the Alexandria database"}, "values": {"sites": {"Bi": {"Vzz_1e21_V_per_m2": -15.3, "asymmetry": 0.95, "Vzz_axis": "at 28° to its shortest bond (to O)", "isotope": "209Bi", "quadrupole_coupling_size_MHz": 156, "highest_NQR_line_MHz": 23.9}, "Zr": {"Vzz_1e21_V_per_m2": 2.62, "asymmetry": 0.98, "isotope": "91Zr", "quadrupole_coupling_size_MHz": 11.2, "highest_NQR_line_MHz": 2.96}, "O1": {"Vzz_1e21_V_per_m2": 4.68, "asymmetry": 0.95, "isotope": "17O", "quadrupole_coupling_size_MHz": 2.9, "highest_NQR_line_MHz": 0.772}, "O2": {"Vzz_1e21_V_per_m2": -3.95, "asymmetry": 0.16, "isotope": "17O", "quadrupole_coupling_size_MHz": 2.44, "highest_NQR_line_MHz": 0.73}, "O3": {"Vzz_1e21_V_per_m2": -1.46, "asymmetry": 0.02, "isotope": "17O", "quadrupole_coupling_size_MHz": 0.901, "highest_NQR_line_MHz": 0.27}, "O4": {"Vzz_1e21_V_per_m2": 4.06, "asymmetry": 0.43, "isotope": "17O", "quadrupole_coupling_size_MHz": 2.51, "highest_NQR_line_MHz": 0.728}}}, "ground_state": {"method": "r²SCAN", "program": "dft", "energy_above_hull_meV_per_atom": 53, "magnetic_order": "none"}, "notes_on_the_results": {"notes": ["By Löwdin's projections, Bi's p orbital along the axis of Vzz holds 0.59 electrons, and the two across it 0.54 each on average. These counts move charge from anions to cations, so they compare only between sites with like neighbours, and to about 0.03 electron. In our tests an imbalance of under 0.2 electron followed the gradient poorly.", "Where the asymmetry is near 1, Vzz's sign and axis say little.", "The remaining notes are on the crystal's structure and ground state.", "The ground state's band edges weren't searched for again with spin–orbit coupling, so its gap with that may be too wide."]}, "run_times": {"this_property": ["r²SCAN single point with electric field gradients (32 atoms, 90 k-points, 800 eV cutoff): 24 s on 16 vCPUs (AMD EPYC).", "r²SCAN single point (32 atoms, 90 k-points): 15 s on 16 vCPUs (AMD EPYC).", "Together these used 10 vCPU-minutes."]}}